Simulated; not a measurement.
{"formula": "CdBeS2", "space_group": "I-42d", "property": "surface energy and band edges", "of": {"face": "(0 0 1)", "terminations": ["Cd (out of CdBe), with 2 S at 1.27 Å beneath it as cut", "Be (out of CdBe), with 2 S at 1.27 Å beneath it as cut"]}, "method": {"name": "r²SCAN on a slab, with HSE06 for the band edges that are marked so", "program": "dft", "known_error": "In our tests on ten faces, ionisation energies were on average 0.4 eV off in HSE06 and 0.8 in r²SCAN, and up to 1.1 and 1.7 too low (MgO), and seven faces' affinities 0.3 and 0.4 eV off on average, and up to 0.9 and 1.2; the surface energy is untested."}, "notes": ["The band edges are the crystal's own, and leave out the face's states in the gap, which either side may hold.", "The cut shares one plane's atoms unevenly between the two sides, and a face that ends in a whole plane can have very different values.", "The cut breaks 6.7 Be–S (2.13 Å) and 6.7 Cd–S (2.54 Å) bonds per nm², for the two new faces together.", "The slab's two sides differ, so its energy and stress are their means, and any pair of numbers is in the order of the terminations.", "The slab is bare and stoichiometric. A learned potential (PET-OMat) chose its cut and starting positions, from which r²SCAN relaxed it, with its middle held. A reconstruction may have been missed.", "The remaining notes are on the crystal's structure and ground state.", "The gap in r²SCAN is typically 20 to 30% too narrow, by our tests."], "caution": "Some of these results are doubtful; see the notes after them.", "values": {"mean_surface_energy_J_per_m2": 0.8, "ionisation_energy_eV": [5.64, 6.29], "electron_affinity_eV": [2.68, 3.33], "ionisation_energy_hse06_eV": [5.96, 6.67], "electron_affinity_hse06_eV": [2.44, 3.15], "empty_surface_states_below_conduction_bottom_eV": 0.15, "mean_tensile_surface_stress_averaged_over_directions_N_per_m": -0.3, "outer_atoms_move_out_from_slab_middle_A": [{"Cd": -0.83}, {"Be": -1.07}]}, "structure": {"cell": {"a": 5.47, "c": 10.183}, "sites": [["Cd", "4a", 0, 0, 0], ["Be", "4b", 0, 0, 0.5], ["S", "8d", 0.3137, 0.25, 0.125]], "relaxed_in": "r²SCAN", "starting_structure": "a calculated one from the Alexandria database", "slab": {"atoms": 32, "thickness_A": 20.4, "surface_cell": {"a": 5.47, "b": 5.47, "gamma": 90.0}}}, "ground_state": {"method": "r²SCAN", "program": "dft", "energy_above_hull_meV_per_atom": 36, "magnetic_order": "none"}, "notes_on_the_results": {"notes": ["Relaxing moves Be atoms by up to 1.1 Å, so the values are of a face that has rearranged, and may no longer end as it was cut."]}, "run_times": {"this_property": ["The learned potential PET-OMat, first guess at the structure, which DFT may not use (8 atoms): 9 s on 4 vCPUs (AMD EPYC).", "The learned potential PET-OMat, screening and relaxations of candidate slabs, 3 runs (at most 128 atoms): from 29 s (1 face) to 7.6 min (13 faces) on 16 vCPUs (AMD EPYC), summing to 9.3 min.", "r²SCAN relaxation in a fixed cell, 6 runs (cell with vacuum): from 11 s (24 atoms, 9 k-points, 4 steps) to 34 s (72 atoms, 6 k-points, 5 steps) on 16 vCPUs (AMD EPYC), summing to 2.0 min.", "r²SCAN single point, 5 runs (cell with vacuum): from 14 s (32 atoms, 16 k-points) to 29 s (72 atoms, 8 k-points) on 16 vCPUs (AMD EPYC), summing to 1.8 min.", "r²SCAN single point, 8 runs: from 8 s (8 atoms, 80 k-points) to 32 s (24 atoms, 16 k-points, cell with vacuum) on 4 vCPUs (AMD EPYC), summing to 2.8 min.", "r²SCAN single point with band energies, 3 runs (cell with vacuum): from 37 s (32 atoms, 16 k-points, bands at 38 k-points) to 90 s (72 atoms, 8 k-points, bands at 18 k-points) on 16 vCPUs (AMD EPYC), summing to 3.0 min.", "r²SCAN single point with band energies (8 atoms, 75 k-points, bands at 1 k-point): 6 s on 4 vCPUs (AMD EPYC).", "HSE06 single point (8 atoms, 75 k-points): 9 s on 16 vCPUs (AMD EPYC).", "HSE06 single point, 3 runs (cell with vacuum): from 20 s (24 atoms, 4 k-points) to 77 s (48 atoms, 3 k-points) on 16 vCPUs (AMD EPYC), summing to 2.1 min.", "Together these used 5.1 vCPU-hours.", "These runs were for 3 cuts of its faces together."]}}